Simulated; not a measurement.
{"formula": "Mg2ZnP2", "space_group": "P3m1", "property": "Seebeck coefficient against doping and temperature", "of": {"carriers": "holes"}, "method": {"name": "Boltzmann equation at a constant relaxation time, on HSE06's bands with spin–orbit coupling, as our own script fitted them to its levels and r²SCAN's", "program": "The DFT code and BoltzTraP2 26.3.1", "known_error": "In our only tests with gaps over 1 eV in r²SCAN, on three oxides and TiCoSb, whose gaps reach 2.2 eV, it fell short of all 14 measured coefficients, typically by a third."}, "notes": ["BoltzTraP2 interpolated the bands from 497 k-points that symmetry leaves distinct, and misses further points near the edges by about 2 meV.", "Each mass is that of one parabolic band with as many holes and the same conductivity or Seebeck coefficient.", "The values without an axis are for grains of all orientations side by side.", "While one sign of carrier conducts, the coefficient depends on how the relaxation time changes with energy, and not on its length. The second set of values has scattering in proportion to the density of states, which in doped crystals missed measurements by more, nearly always falling short, and sometimes had the wrong sign.", "Doping only moves the Fermi level in the static crystal's bands, which is crude at 10²¹ per cm³. Phonon drag and polarons are left out, and whether the crystal can be so doped or so heated isn't calculated.", "The remaining notes are on the crystal's structure and ground state.", "The gap in r²SCAN is typically 20 to 30% too narrow, by our tests."], "caution": "Some of these results are doubtful; see the notes after them.", "structure": {"cell": {"a": 4.015, "c": 6.551}, "sites": [["Mg", "1a", 0, 0, 0], ["Mg", "1b", "1/3", "2/3", 0.3596], ["Zn", "1c", "2/3", "1/3", 0.7272], ["P", "1a", 0, 0, 0.6099], ["P", "1c", "2/3", "1/3", 0.1335]], "relaxed_in": "r²SCAN", "starting_structure": "a calculated one from the Materials Project"}, "values": {"net_doping_per_cm3": [1e+18, 1e+19, 1e+20, 1e+21], "seebeck_coefficient_microvolt_per_K": {"300 K": [444, 252, 101, 52], "600 K": [570, 375, 203, 95], "900 K": [658, 461, 275, 130]}, "seebeck_coefficient_with_scattering_by_density_of_states_microvolt_per_K": {"300 K": [383, 193, 33, 32], "600 K": [480, 284, 107, 54], "900 K": [552, 355, 172, 76]}, "seebeck_coefficient_by_axis_microvolt_per_K": {"a": {"300 K": [483, 291, 150, 60], "600 K": [638, 442, 262, 110], "900 K": [714, 516, 323, 146]}, "c": {"300 K": [435, 241, 82, 40], "600 K": [540, 344, 169, 75], "900 K": [618, 421, 236, 107]}}, "conductivity_over_relaxation_time_1e18_per_ohm_m_s": {"300 K": [0.062, 0.6, 4.7, 33], "600 K": [0.046, 0.46, 4.1, 33], "900 K": [0.04, 0.39, 3.8, 33]}, "conductivity_over_relaxation_time_by_axis_1e18_per_ohm_m_s": {"a": {"300 K": [0.018, 0.18, 2.0, 29], "600 K": [0.022, 0.22, 2.3, 29], "900 K": [0.025, 0.25, 2.6, 29]}, "c": {"300 K": [0.15, 1.4, 10, 42], "600 K": [0.096, 0.94, 7.7, 42], "900 K": [0.069, 0.68, 6.1, 40]}}, "undoped_seebeck_coefficient_microvolt_per_K": {"900 K": -450}, "undoped_seebeck_coefficient_with_scattering_by_density_of_states_microvolt_per_K": {"900 K": -396}, "undoped_seebeck_coefficient_by_axis_microvolt_per_K": {"a": {"900 K": -678}, "c": {"900 K": -69}}, "undoped_conductivity_over_relaxation_time_1e18_per_ohm_m_s": {"900 K": 0.00046}, "undoped_conductivity_over_relaxation_time_by_axis_1e18_per_ohm_m_s": {"a": {"900 K": 0.00044}, "c": {"900 K": 0.00052}}, "undoped_carriers_of_each_sign_per_cm3": {"900 K": 3500000000000000.0}, "fermi_level_below_the_valence_band_top_eV": {"300 K": [-0.07, -0.01, 0.09, 0.28], "600 K": [-0.21, -0.09, 0.05, 0.27], "900 K": [-0.38, -0.2, -0.01, 0.26]}, "conductivity_mass_in_electron_masses": {"300 K": [0.45, 0.47, 0.6, 0.85], "600 K": [0.61, 0.61, 0.69, 0.85], "900 K": [0.71, 0.72, 0.75, 0.85]}, "seebeck_mass_in_electron_masses": {"300 K": [0.68, 0.69, 0.79, 1.7], "600 K": [0.91, 0.92, 1.1, 1.7], "900 K": [1.2, 1.2, 1.3, 1.7]}, "highest_power_factor_over_relaxation_time_1e10_W_per_m_K2_s": {"300 K": 8.9, "600 K": 30, "900 K": 56}, "doping_at_that_power_factor_per_cm3": {"300 K": 8e+20, "600 K": 1e+21, "900 K": 1e+21}, "seebeck_coefficient_at_that_power_factor_microvolt_per_K": {"300 K": 57, "600 K": 95, "900 K": 130}, "with_a_coefficient_of_at_least_100_microvolt_per_K": {"highest_power_factor_over_relaxation_time_1e10_W_per_m_K2_s": {"300 K": 4.9, "600 K": 30}, "doping_at_that_power_factor_per_cm3": {"300 K": 4e+19, "600 K": 9e+20}, "seebeck_coefficient_at_that_power_factor_microvolt_per_K": {"300 K": 144, "600 K": 100}}, "gap_of_these_bands_eV": 1.64}, "ground_state": {"method": "r²SCAN", "program": "dft", "energy_above_hull_meV_per_atom": 15, "magnetic_order": "none"}, "notes_on_the_results": {"notes": ["The bands are r²SCAN's, corrected by a fit to HSE06's own levels at 64 k-points. Near the edges the fit misses a point that is left out of it by about 2 meV, on average.", "The bands have a gap of 1.64 eV, against a gap of 1.37 eV in r²SCAN with spin–orbit coupling.", "Within 0.3 eV of their top, the valence bands have maxima at Γ (one valley), at Γ (one valley, 0.11 eV lower) and at Γ (one valley, 0.15 eV lower).", "The undoped values hang on the gap, and the coefficient above all on the assumption that electrons and holes have the same relaxation time. At 900 K they hold only for a perfect crystal, since a real one's defects can outnumber so few carriers. At 900 K the coefficient can be tens of μV/K off, since the sums count no state over 18 kT from the Fermi level. At 300 and 600 K the gap is too wide for the sums to give them.", "The highest power factor is sought among the dopings of 10¹⁷ to 10²¹ per cm³ that give the coefficient the carriers' own sign, and leave the Fermi level within 0.5 eV of the gap. At 600 and 900 K it is still rising at one of those limits. At 300 and 600 K its coefficient is under 100 μV/K in size, so the carriers' own conduction of heat would leave a poor thermoelectric."]}, "run_times": {"this_property": ["r²SCAN+SOC single point with band energies, 6 runs (5 atoms, 144 k-points): from 7 s (bands at 4 k-points) to 17 s (bands at 54 k-points) on 4 vCPUs (AMD EPYC), summing to 75 s.", "r²SCAN+SOC single point with band energies, 2 runs (5 atoms, 144 k-points): 11 s (bands at 256 k-points) and 14 s (bands at 176 k-points) on 16 vCPUs (AMD EPYC).", "Gaussian-process model of a hybrid's correction to the bands, 3 runs: 1 to 2 s each on 4 vCPUs (AMD EPYC), summing to 5 s.", "HSE06+SOC single point with band energies, 2 runs (5 atoms, 100 k-points, light settings): 73 s (bands at 27 k-points) and 98 s (bands at 20 k-points) on 16 vCPUs (AMD EPYC).", "BoltzTraP2, band interpolation and Boltzmann transport (5 atoms, 14 bands, 497 irreducible k-points): 36 s on 4 vCPUs (AMD EPYC).", "BoltzTraP2, band interpolation and search for valleys (5 atoms, 14 bands, 497 irreducible k-points): 35 s on 4 vCPUs (AMD EPYC).", "Together these used 62 vCPU-minutes."]}}